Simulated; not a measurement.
{"formula": "Sr4Tl3Pb", "space_group": "I4/mmm", "property": "Bader charges", "method": {"name": "r²SCAN, with Bader's analysis of the density", "program": "our DFT code", "known_error": "In our tests on over 100 crystals, our DFT code's and VASP's mean charges of an element differed by 0.01 e in the median, and by about 0.3 e at most, in perchlorates, where our DFT code's match a calculation with all the electrons."}, "notes": ["Sites are numbered by element in the order of the structure's list, and are given only where an element's atoms differ by 0.05 e or more.", "A Bader charge is not an oxidation state: in a salt it's usually smaller, and in an alloy it also counts how the atoms share the space.", "Our own script averages the atoms' charges, and gives any maximum of the density on a bond between two like atoms of a non-metal or metalloid to those atoms.", "Electrons between the atoms, as in an electride, count as an atom's unless the density has a maximum there.", "The values leave out spin–orbit coupling."], "caution": "The crystal's structure or ground state is in some doubt; see the notes after the results.", "values": {"mean_charges_e": {"Sr": 1.31, "Tl": -1.23, "Pb": -1.55}, "charges_of_unlike_sites_e": {"Tl1": -1.15, "Tl2": -1.26}, "mean_basin_volumes_Å3": {"Sr": 22.0, "Tl": 44.8, "Pb": 49.5}}, "structure": {"cell": {"a": 5.753, "c": 16.441}, "sites": [["Sr", "8g", 0, 0.5, 0.1255], ["Tl", "2a", 0, 0, 0], ["Tl", "4e", 0, 0, 0.248], ["Pb", "2b", 0, 0, 0.5]], "relaxed_in": "r²SCAN", "starting_structure": "a calculated one from the Alexandria database"}, "ground_state": {"method": "r²SCAN", "program": "our DFT code", "energy_above_hull_meV_per_atom": 12, "magnetic_order": "antiferromagnetic"}, "notes_on_the_results": {"notes": ["The remaining notes are on the crystal's structure and ground state.", "Only some starts reach its moments, and DFT often gives such a metal moments that the real one lacks, so this one's may not be real."]}, "run_times": {"this_property": ["Our DFT code, r²SCAN single point with Bader charges, 2 runs (16 atoms, 196 k-points, spin-polarised): 2.1 min each on 16 vCPUs (Intel Xeon)."]}}